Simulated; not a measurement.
{"formula": "Tb2Fe2Si2C", "space_group": "C2/m", "property": "altermagnetism and spin splitting", "method": {"name": "r²SCAN", "program": "our DFT code", "known_error": "Its classing of a given order agreed with a second analysis for all 137 antiferromagnets in our tests, so it is as sure as the calculated order and structure."}, "notes": ["In the calculated order, spins are opposed in half of the Fe–Fe pairs at 2.94 Å and in all at 3.59 Å. The real crystal's pattern can be another.", "The class leaves out the moments of the 4f electrons that are held in the core, and so holds only while those have no order of their own.", "The remaining notes are on the crystal's structure and ground state.", "Tb is calculated as trivalent, with its 4f electrons held in the core, so their moment and levels are left out. Its PAW file is pslibrary's, regenerated with an added f projector that was set by agreement with VASP.", "r²SCAN can give a metal moments that are too large, or that the real one lacks, and can choose the wrong order."], "caution": "The crystal's structure or ground state is in some doubt; see the notes after the results.", "structure": {"cell": {"a": 10.725, "b": 3.949, "c": 6.829, "beta": 130.26}, "sites": [["Tb", "4i", 0.4415, 0, 0.7073], ["Fe", "4i", 0.2005, 0, 0.0974], ["Si", "4i", 0.1602, 0, 0.7155], ["C", "2a", 0, 0, 0]], "relaxed_in": "r²SCAN", "starting_structure": "a calculated one from the Materials Project"}, "values": {"is_altermagnet_without_4f_moments": false, "largest_spin_moment_within_a_sphere_without_4f_moments_μB": 1.48}, "ground_state": {"method": "r²SCAN", "program": "our DFT code", "energy_above_hull_meV_per_atom": 0, "magnetic_order_without_4f_moments": "antiferromagnetic"}, "notes_on_the_results": {"notes": ["It isn't an altermagnet, since a translation takes one spin's atoms to the other's, which makes the two spins' bands the same at every k-point. None of the orders that were searched is one.", "The remaining notes are on the crystal's structure and ground state.", "Learned potentials relaxed some other structures of this formula and put them higher, and DFT didn't calculate them, so one may still be lower.", "In its magnetic order, a distortion shifts atoms by up to 0.02 Å, which is averaged out in the structure that is given."]}}